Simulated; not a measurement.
{"formula": "RaHfS3", "space_group": "Pm-3m", "property": "effective masses", "method": {"name": "r²SCAN+rVV10 without spin–orbit coupling or phonons, as the bare bands' conductivity masses, averaged over each edge's carriers at 300 K", "program": "The DFT code and BoltzTraP2 26.3.1", "known_error": "In our tests against HSE06 with spin–orbit coupling, r²SCAN's mean masses were 8% off for the electrons of 12 semiconductors and 13% off for the holes of nine, which were mostly too light."}, "notes": ["The distance to the next band is the least at one k-point, among the states within 0.1 eV of the edge.", "Spin–orbit coupling on its heavy atoms can change the masses markedly.", "The remaining notes are on the crystal's structure and ground state.", "Nearly all the compounds of Ra from which the hull is built are copies of like elements' compounds, so a missing competing phase is likelier than usual.", "With spin–orbit coupling a gap in r²SCAN+rVV10 is usually too narrow, so it needn't be nearer the real one than the gap without."], "caution": "The crystal's structure or ground state is in some doubt; see the notes after the results.", "values": {"electron_mass_mₑ": 0.29, "electron_density_of_states_mass_mₑ": 1.1, "effective_density_of_conduction_states_at_300_K_per_cm3": 2.8e+19, "conduction_bottom_at": "Γ", "distance_to_the_next_conduction_band_eV": 0.0, "hole_mass_mₑ": 0.92, "hole_density_of_states_mass_mₑ": 3.2, "effective_density_of_valence_states_at_300_K_per_cm3": 1.5e+20, "valence_top_at": "R", "distance_to_the_next_valence_band_eV": 0.0}, "structure": {"cell": {"a": 5.003}, "sites": [["Ra", "1a", 0, 0, 0], ["Hf", "1b", 0.5, 0.5, 0.5], ["S", "3c", 0, 0.5, 0.5]], "relaxed_in": "r²SCAN+rVV10", "starting_structure": "a calculated one, made by putting other elements into a structure from the Materials Project or the Crystallography Open Database, with its cell estimated from like compounds, by learned potentials and a fit to DFT's volumes"}, "ground_state": {"method": "r²SCAN+rVV10", "program": "dft", "energy_above_hull_meV_per_atom": 0, "magnetic_order": "none"}, "notes_on_the_results": {"notes": ["Three bands meet at the conduction bottom, to within 5 meV.", "Three bands meet at the valence top, to within 5 meV.", "The remaining notes are on the crystal's structure and ground state.", "The crystal's relaxation began in space group Amm2 with 5 atoms in the primitive cell, and ended within 0.03 Å of the higher symmetry of space group Pm-3m.", "At its size, the gap in r²SCAN+rVV10 is typically 20 to 40% too narrow, by our tests, and can be under half the real one."]}, "run_times": {"this_property": ["r²SCAN+rVV10 single point with band energies, 4 runs (5 atoms, 5×5×5 k-mesh): from 11 s (bands at 28 k-points) to 23 s (bands at 148 k-points) on 4 vCPUs, summing to 74 s.", "r²SCAN+rVV10 single point with band energies, 2 runs (5 atoms, 5×5×5 k-mesh, bands at 320 k-points): 7 to 9 s each on 16 vCPUs (AMD EPYC).", "BoltzTraP2, band interpolation and Boltzmann transport (5 atoms, 6 bands, 619 irreducible k-points): 18 s on 4 vCPUs (Intel Xeon).", "Together these used 10 vCPU-minutes."]}}